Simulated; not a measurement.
{"material": "amorphous SiO₂/largely crystalline HfO₂ with an oxide layer of 50% Ta and 50% V", "family": "dipole layers between amorphous silica and largely crystalline hafnia", "design": {"dopant": "Ta", "codopant": "V", "share": 50}, "added_cations_1e14_per_cm2": {"Ta": 3.63, "V": 3.63}, "method": "Learned potentials made this structure. NEP89 quenched the two films, and PET-MAD relaxed them, and then, with every mass set to 25 u, melted the middle of the stack at 5000 K, held it at 3200 K for 4.5 ps, cooled it to 1400 K in 9 ps and then to 100 K, and relaxed it. r²SCAN at 500 eV (PAW, Γ point, dipole correction) then relaxed it for up to 12 steps, towards 0.12 eV/Å. Atoms tagged 0 stayed where the potentials put them, and those tagged 2 moved as one body. The undoped stacks' and crystalline oxides' values were calculated beforehand in the DFT code, with the same PAW files. A threshold shift is the vacuum step of a blank, which is the same stack with a layer of HfO₂, less this stack's.", "check_against_measurements": "This method missed its check: for six elements, differences between mean shifts were 0.32 V off, where 0.25 was allowed and predicting no change gives 0.44. That supports a large change's direction, and not its size. The other quantities are unchecked. No measured shift was compared for V.", "limits": "There is no silicon channel, gate metal or fixed charge, and the layer was put at the interface by hand. The potentials have no explicit long-range electrostatics. PET-MAD's energies favour large dipoles more than r²SCAN's do, so it probably exaggerates differences between layers. The slab's free faces can set its gap. The melt's height is fixed by an assumed volume for each oxide, which the added thickness mostly repeats.", "note": "This is one small glass. Its step scatters from glass to glass by 0.6 to 1.2 V, depending on the layer, so only the mean of many is a prediction. A state's shares are as the DFT code divides it among the atoms, and another division would give other shares.", "zero_of_the_shifts": "The blank only adds HfO₂ to HfO₂, which should shift nothing, yet its vacuum step lies 0.26 ± 0.05 V from that of the stack with no layer, for an unknown cause. So the zero of these shifts is unsure by about that much, and those from the blank were mostly more negative than the measured ones.", "threshold_shift_of_all_cells_V": {"mean": -0.324, "standard_error": 0.056, "cells": 124, "mean_from_the_stack_with_no_layer": -0.07}, "r2SCAN": {"vacuum_step_hafnia_less_silica_eV": -0.663, "slab_gap_eV": 2.095, "highest_filled_state_shares": {"O": 0.96, "Si": 0.0, "Hf": 0.04, "V": 0.0, "Ta": 0.0}, "lowest_empty_state_shares": {"O": 0.24, "Si": 0.01, "Hf": 0.01, "V": 0.72, "Ta": 0.03}, "threshold_shift_V": -0.104, "largest_force_left_eV_per_angstrom": 0.099, "dopants": {"Ta": {"effective_coordination_number": 5.1, "oxygen_bond_angstrom": 1.948, "share_of_its_oxygens_on_Si": 0.3, "share_of_its_oxygens_on_Hf": 0.48}, "V": {"effective_coordination_number": 4.03, "oxygen_bond_angstrom": 1.727, "share_of_its_oxygens_on_Si": 0.06, "share_of_its_oxygens_on_Hf": 0.56}}, "Si_O_Si_bridges": 42, "oxygens_on_one_Si": 11, "O_O_bonds": 0}, "structure_from_the_learned_potentials": {"cell_angstrom": [10.5, 10.5, 30.0], "elements": "O Si Si O O Si Si O O Si O O O O O O Si Si O O O O O Si O O O O O Si O O Si Si Si O O O O O Si O Si O O Si O Si O O O O O O Si Si Si O Si O Si O O O O O Si Si Si O O O O O Hf O O O O O Hf O Hf O Hf O O O O Hf O O O O O Hf O Hf Hf O Hf O O Hf Hf O O O O Hf O O Hf O O Hf Hf O Hf Hf O Hf Hf O O O Hf O O O O Hf O Hf O O Hf Hf O O O O O O O O V O O O O V O O Ta O O O O V V O O O O Ta O O O O Ta Ta", "tags": "1000100101101101111100110000111110100111001011001001100111001011001001112222122121212212112222211222212112121122122112121111112121122112221111111111111111111111111111111111", "positions_angstrom": [[1.355, 1.499, 10.468], [0.858, 0.258, 6.612], [0.683, 7.931, 6.265], [0.767, 7.976, 7.895], [7.06, 0.202, 14.195], [5.648, 7.048, 6.519], [1.409, 3.101, 6.678], [8.554, 4.099, 13.018], [6.904, 7.275, 5.467], [3.134, 1.552, 13.419], [0.111, 10.067, 11.931], [8.52, 2.298, 8.14], [4.972, 9.074, 14.355], [5.641, 10.26, 11.968], [2.857, 6.079, 7.984], [2.616, 0.348, 12.438], [2.796, 6.653, 12.399], [5.603, 10.384, 13.628], [9.077, 7.842, 11.275], [1.901, 9.357, 10.26], [10.346, 3.455, 6.419], [1.143, 9.414, 5.731], [1.43, 5.764, 12.634], [9.419, 9.405, 11.048], [4.306, 6.373, 5.863], [8.108, 4.556, 6.918], [7.948, 8.412, 7.552], [8.141, 2.042, 5.667], [8.128, 10.303, 11.282], [7.689, 2.584, 9.544], [10.036, 5.488, 10.801], [1.906, 4.414, 10.306], [7.186, 4.823, 12.652], [8.178, 8.204, 5.931], [6.63, 0.006, 10.732], [1.36, 10.481, 8.135], [1.685, 6.778, 5.737], [3.291, 2.944, 12.574], [6.334, 9.417, 9.552], [2.909, 7.842, 13.428], [8.206, 0.493, 6.22], [6.148, 6.028, 7.667], [9.32, 2.832, 12.343], [6.993, 0.261, 7.315], [7.889, 3.1, 18.633], [1.53, 0.076, 11.306], [1.627, 2.932, 8.265], [8.802, 3.104, 6.744], [9.894, 9.446, 9.503], [5.395, 8.51, 7.248], [6.852, 3.969, 9.17], [8.715, 2.684, 10.81], [2.655, 6.895, 10.69], [9.749, 0.4, 6.735], [2.838, 5.842, 6.39], [2.174, 2.678, 9.75], [8.712, 6.402, 10.651], [7.431, 5.908, 11.497], [6.639, 9.308, 7.984], [1.596, 1.596, 6.044], [0.751, 4.802, 11.566], [2.412, 4.269, 6.105], [4.636, 1.169, 13.884], [6.599, 1.464, 9.988], [9.667, 7.594, 5.741], [8.064, 9.692, 5.226], [3.004, 5.787, 9.574], [0.899, 9.18, 8.986], [7.376, 5.182, 8.236], [8.33, 6.186, 9.092], [0.352, 3.371, 12.138], [3.738, 2.62, 10.044], [4.602, 6.506, 22.963], [4.272, 8.255, 24.774], [3.123, 10.006, 24.348], [7.081, 4.756, 24.728], [3.466, 5.305, 17.859], [9.525, 8.258, 24.771], [7.123, 10.009, 22.768], [7.33, 8.436, 18.846], [0.46, 1.256, 23.241], [0.92, 0.626, 17.03], [5.716, 4.755, 23.249], [8.64, 8.372, 21.009], [3.126, 3.005, 24.345], [1.828, 4.761, 24.724], [0.567, 1.262, 21.085], [7.129, 6.5, 22.766], [5.842, 1.226, 21.156], [7.292, 9.951, 20.538], [4.599, 3.006, 22.955], [4.598, 10.008, 22.963], [9.851, 6.509, 22.958], [1.827, 1.256, 24.714], [9.524, 4.761, 24.774], [1.718, 10.16, 20.6], [0.402, 9.595, 18.982], [8.379, 6.506, 24.351], [5.714, 1.258, 23.253], [9.522, 1.252, 24.769], [8.378, 3.007, 24.356], [9.5, 2.554, 16.452], [1.874, 3.01, 22.762], [4.841, 4.952, 19.3], [7.14, 2.701, 20.628], [7.13, 3.006, 22.77], [4.384, 8.127, 17.006], [9.85, 3.01, 22.966], [1.382, 8.685, 16.265], [8.552, 1.016, 15.18], [9.844, 10.006, 22.953], [7.083, 8.255, 24.72], [10.15, 7.826, 19.61], [1.874, 10.003, 22.761], [1.878, 6.505, 22.761], [1.661, 2.907, 20.464], [7.239, 6.805, 20.715], [4.268, 1.26, 24.774], [4.974, 8.364, 18.907], [3.126, 6.505, 24.349], [3.221, 4.361, 20.428], [2.555, 1.674, 16.576], [2.157, 6.165, 20.676], [3.36, 9.682, 19.467], [6.169, 6.472, 18.929], [3.065, 1.28, 21.055], [0.465, 4.76, 23.247], [0.781, 4.681, 21.186], [1.831, 8.258, 24.718], [7.319, 1.116, 16.811], [9.502, 7.913, 17.566], [8.378, 10.005, 24.35], [7.08, 1.26, 24.729], [4.279, 1.113, 19.531], [5.907, 8.33, 21.092], [4.271, 4.752, 24.768], [0.464, 8.259, 23.243], [5.712, 8.257, 23.249], [6.814, 3.377, 15.553], [8.306, 1.142, 20.463], [6.284, 4.805, 20.979], [2.572, 2.034, 18.725], [5.792, 10.278, 19.101], [8.732, 6.192, 19.522], [8.979, 5.163, 17.22], [1.049, 6.549, 19.16], [9.421, 3.555, 17.792], [3.19, 10.297, 15.887], [3.933, 6.854, 19.952], [1.994, 3.745, 16.301], [5.516, 2.848, 19.282], [2.961, 5.123, 16.283], [6.596, 5.495, 13.974], [6.844, 6.563, 16.247], [6.293, 2.546, 17.303], [1.019, 8.244, 21.142], [9.282, 1.672, 13.413], [4.403, 5.101, 9.856], [4.584, 1.787, 17.142], [0.233, 9.581, 17.007], [6.14, 5.013, 15.628], [2.483, 6.594, 15.668], [6.137, 3.701, 12.041], [9.494, 9.924, 15.821], [4.474, 4.821, 15.313], [3.435, 8.556, 15.41], [0.165, 3.336, 18.893], [5.88, 4.518, 17.44], [2.16, 1.84, 14.622], [3.998, 5.521, 12.411], [7.999, 6.807, 17.747], [4.402, 3.933, 11.433]]}, "structure_after_r2SCAN": {"cell_angstrom": [10.5, 10.5, 30.0], "elements": "O Si Si O O Si Si O O Si O O O O O O Si Si O O O O O Si O O O O O Si O O Si Si Si O O O O O Si O Si O O Si O Si O O O O O O Si Si Si O Si O Si O O O O O Si Si Si O O O O O Hf O O O O O Hf O Hf O Hf O O O O Hf O O O O O Hf O Hf Hf O Hf O O Hf Hf O O O O Hf O O Hf O O Hf Hf O Hf Hf O Hf Hf O O O Hf O O O O Hf O Hf O O Hf Hf O O O O O O O O V O O O O V O O Ta O O O O V V O O O O Ta O O O O Ta Ta", "tags": "1000100101101101111100110000111110100111001011001001100111001011001001112222122121212212112222211222212112121122122112121111112121122112221111111111111111111111111111111111", "positions_angstrom": [[1.406, 1.459, 10.449], [0.858, 0.258, 6.612], [0.683, 7.931, 6.265], [0.767, 7.976, 7.895], [7.012, 0.055, 14.076], [5.648, 7.048, 6.519], [1.409, 3.101, 6.678], [8.578, 4.048, 13.014], [6.904, 7.275, 5.467], [3.142, 1.518, 13.355], [0.124, 10.043, 11.917], [8.52, 2.298, 8.14], [4.884, 8.989, 14.255], [5.571, 10.245, 11.9], [2.857, 6.079, 7.984], [2.648, 0.282, 12.407], [2.766, 6.578, 12.331], [5.53, 10.3, 13.561], [9.167, 7.796, 11.238], [1.906, 9.314, 10.249], [10.346, 3.455, 6.419], [1.143, 9.414, 5.731], [1.432, 5.665, 12.611], [9.428, 9.38, 11.041], [4.306, 6.373, 5.863], [8.108, 4.556, 6.918], [7.948, 8.412, 7.552], [8.141, 2.042, 5.667], [8.105, 10.224, 11.288], [7.686, 2.577, 9.537], [10.073, 5.418, 10.743], [1.933, 4.351, 10.291], [7.208, 4.749, 12.607], [8.178, 8.204, 5.931], [6.622, -0.019, 10.72], [1.36, 10.481, 8.135], [1.685, 6.778, 5.737], [3.329, 2.879, 12.469], [6.336, 9.39, 9.544], [2.831, 7.812, 13.301], [8.206, 0.493, 6.22], [6.148, 6.028, 7.667], [9.318, 2.773, 12.323], [6.993, 0.261, 7.315], [7.774, 2.9, 18.468], [1.546, 0.036, 11.292], [1.627, 2.932, 8.265], [8.802, 3.104, 6.744], [9.895, 9.476, 9.494], [5.395, 8.51, 7.248], [6.852, 3.969, 9.17], [8.724, 2.673, 10.784], [2.6, 6.837, 10.649], [9.749, 0.4, 6.735], [2.838, 5.842, 6.39], [2.215, 2.636, 9.721], [8.763, 6.361, 10.634], [7.496, 5.876, 11.501], [6.639, 9.308, 7.984], [1.596, 1.596, 6.044], [0.759, 4.712, 11.535], [2.412, 4.269, 6.105], [4.622, 1.12, 13.865], [6.617, 1.437, 9.974], [9.667, 7.594, 5.741], [8.064, 9.692, 5.226], [2.998, 5.738, 9.553], [0.899, 9.18, 8.986], [7.376, 5.182, 8.236], [8.343, 6.177, 9.081], [0.358, 3.286, 12.108], [3.789, 2.604, 9.949], [4.47, 6.246, 22.773], [4.14, 7.996, 24.584], [2.992, 9.746, 24.158], [6.949, 4.496, 24.538], [3.42, 5.218, 17.647], [9.393, 7.999, 24.581], [6.992, 9.75, 22.579], [7.206, 8.234, 18.656], [0.328, 0.996, 23.052], [0.755, 0.464, 16.849], [5.585, 4.496, 23.06], [8.518, 8.126, 20.815], [2.995, 2.746, 24.156], [1.697, 4.502, 24.534], [0.428, 1.015, 20.889], [6.998, 6.24, 22.577], [5.711, 0.982, 20.973], [7.163, 9.708, 20.351], [4.468, 2.746, 22.765], [4.466, 9.749, 22.774], [9.719, 6.25, 22.768], [1.696, 0.996, 24.524], [9.392, 4.502, 24.585], [1.582, 9.916, 20.424], [0.277, 9.37, 18.789], [8.248, 6.247, 24.161], [5.583, 0.998, 23.063], [9.39, 0.992, 24.58], [8.246, 2.747, 24.166], [9.385, 2.393, 16.294], [1.742, 2.75, 22.572], [4.716, 4.723, 19.138], [7.006, 2.453, 20.45], [6.998, 2.747, 22.58], [4.243, 7.998, 16.857], [9.718, 2.75, 22.776], [1.279, 8.53, 16.111], [8.48, 0.854, 15.081], [9.712, 9.746, 22.763], [6.951, 7.996, 24.53], [10.026, 7.589, 19.403], [1.742, 9.744, 22.571], [1.747, 6.246, 22.572], [1.509, 2.673, 20.284], [7.119, 6.561, 20.539], [4.137, 1.001, 24.584], [4.829, 8.132, 18.765], [2.994, 6.245, 24.159], [3.061, 4.118, 20.191], [2.39, 1.541, 16.449], [2.006, 5.923, 20.484], [3.222, 9.436, 19.315], [6.032, 6.265, 18.764], [2.926, 1.031, 20.886], [0.333, 4.5, 23.057], [0.628, 4.438, 20.996], [1.699, 7.998, 24.528], [7.219, 0.894, 16.695], [9.365, 7.715, 17.358], [8.246, 9.746, 24.16], [6.949, 1.001, 24.539], [4.147, 0.869, 19.38], [5.784, 8.079, 20.902], [4.139, 4.492, 24.579], [0.332, 8.0, 23.053], [5.581, 7.998, 23.06], [6.656, 3.154, 15.395], [8.165, 0.897, 20.264], [6.146, 4.56, 20.79], [2.427, 1.796, 18.571], [5.647, 10.038, 18.936], [8.596, 5.982, 19.314], [8.814, 4.981, 17.01], [0.915, 6.307, 18.951], [9.277, 3.401, 17.627], [3.022, 10.192, 15.715], [3.802, 6.597, 19.813], [1.831, 3.626, 16.25], [5.388, 2.596, 19.104], [2.8, 5.0, 16.123], [6.488, 5.344, 13.889], [6.62, 6.374, 16.122], [6.156, 2.319, 17.131], [0.885, 7.983, 20.942], [9.23, 1.573, 13.338], [4.414, 5.087, 9.805], [4.442, 1.599, 16.957], [0.101, 9.399, 16.837], [5.979, 4.807, 15.513], [2.392, 6.477, 15.454], [6.195, 3.632, 11.928], [9.384, 9.714, 15.621], [4.314, 4.61, 15.184], [3.313, 8.448, 15.27], [0.04, 3.173, 18.704], [5.762, 4.293, 17.306], [2.106, 1.844, 14.491], [3.993, 5.474, 12.331], [7.843, 6.629, 17.564], [4.447, 3.891, 11.361]]}, "run_times": ["melt and quench of 2 cells with the learned potential PET-MAD, 64 runs (172 atoms): 1,992 to 7,139 s each on 4 vCPUs (AMD EPYC, Intel Xeon).", "r²SCAN relaxation, 128 runs (172 atoms): 123 to 1,000 s each on 16 vCPUs (AMD EPYC, Intel Xeon).", "HSE06 single point, 4 runs (172 atoms): 624 to 1,039 s each on 16 vCPUs (AMD EPYC, Intel Xeon)."]}